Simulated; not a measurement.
{"material": "amorphous Sb₁₈Te₇₆Se₆", "family": "selector and phase-change alloys", "design": {"base": "Te", "second": "Se", "second_percent": 6, "third": "Sb", "third_percent": 18, "fourth": null, "fourth_percent": 0}, "nominal_atomic_percent": {"Sb": 18.0, "Se": 6.0, "Te": 76.0}, "method": "One cell of this glass. A learned potential (a NEP) made a melt of about 100 atoms at 1400 K. The DFT code then cooled it on r²SCAN+rVV10's own forces, from 1200 to 300 K at 14 K/ps under 0.3 GPa, at Γ, with large-core PAW datasets, a cutoff of 300 eV, a smearing of 0.15 eV, steps of 10 fs and a loose convergence of the electrons. It then relaxed the atoms and the volume at 0 K, with its usual datasets. One cell's values scatter about the glass's. The load was chosen to bring six trial glasses near their measured densities when a learned potential cooled them. So fast a quench leaves more disorder than a real glass has, and the composition may really crystallise or unmix. The DFT code calculated the cells in r²SCAN+rVV10 at Γ, without spin. A cell counts as relaxed if no force is over 0.15 eV/Å. A learned potential proposes how the ions follow a strain or a field, and directions in which it slides are pinned. That can leave one cell's modulus a fifth too high. The moduli are Voigt's averages, an upper bound. Neighbours are counted within 0.4 Å of the sum of their covalent radii but not across four-membered rings, and their means are over the atoms. The mean bond length averages each kind of bond's median. The formation energy is from the elements' crystals, in the same build and at the same cutoff but on their own k-meshes, with no correction. The electrons' responses are plain r²SCAN's. ε∞ and the Born charges are by perturbation theory, on a shifted 2×2×2 mesh. The spectrum is the DFT code's, of independent electrons on a 2×2×2 mesh, with the empty bands raised by HSE06's shift. Tauc's line is fitted where α is 100,000 to 400,000 per cm. The index is at 1550 nm, from that spectrum alone. The index leaves out the defects' absorption, below the Tauc gap or under 0.25 eV in r²SCAN. From that cut up to the foot of the range of Tauc's fit, or to 0.2 eV above the cut if that is higher, ε₂ is capped by a curve of Tauc's form, (1 − cut/E)², which is scaled to meet the spectrum there, so that ε₂ falls to zero with no step. That shape is a choice. The cut, and the share of ε₂ that the cap keeps, are the whole glass's. A nearly gapless cell's index can be a fifth from the others'. In plain r²SCAN this cell's gap is 0.60 eV at Γ, but 0.42 eV on the spectrum's mesh, so a gap at Γ overstates its band gap.", "check_against_measurements": "None of these values has been checked against measurements.", "atoms_in_the_cell": {"Sb": 18, "Se": 6, "Te": 76}, "density_g_per_cm3": 5.675, "youngs_modulus_gpa": null, "mean_coordination": 2.38, "mean_bond_length_angstrom": 2.835, "formation_energy_ev_per_atom": 0.054, "static_dielectric_constant": 38.612, "refractive_index": 4.663, "tauc_gap_ev": 0.701, "bulk_modulus_gpa": null, "shear_modulus_gpa": null, "electronic_dielectric_constant": 18.439, "hse06_gap_between_levels_at_gamma_ev": 0.849, "failures": [], "structure_relaxed_by_dft": {"cubic_cell_side_angstrom": 15.351, "positions_angstrom": {"Sb": [[9.934, 2.897, 8.761], [13.95, 0.692, 6.927], [1.892, 12.452, 10.114], [4.195, 7.528, 0.073], [5.134, 12.778, 3.889], [13.264, 3.006, 11.031], [11.855, 9.692, 4.109], [6.27, 11.053, 12.614], [10.57, 7.177, 9.356], [13.744, 0.887, 2.972], [13.32, 8.004, 0.264], [11.714, 4.615, 2.517], [9.069, 14.757, 10.959], [12.086, 11.405, 0.569], [8.358, 13.865, 7.276], [2.952, 4.101, 1.624], [13.006, 6.568, 5.902], [5.766, 6.364, 3.605]], "Se": [[9.777, 12.906, 9.337], [0.546, 10.852, 1.884], [0.369, 7.51, 14.797], [6.056, 5.95, 1.022], [0.062, 0.112, 4.73], [10.457, 9.878, 1.936]], "Te": [[7.689, 3.433, 11.643], [6.148, 3.557, 4.322], [2.648, 9.145, 12.315], [12.104, 13.939, 6.489], [13.067, 0.992, 14.29], [14.974, 14.275, 9.933], [8.954, 4.322, 13.939], [4.12, 2.019, 10.16], [12.332, 5.338, 15.182], [0.1, 10.761, 14.608], [2.922, 4.86, 13.575], [9.753, 10.041, 13.855], [6.16, 10.38, 5.201], [9.339, 6.023, 2.803], [0.193, 14.876, 1.03], [3.444, 9.531, 4.7], [7.166, 9.365, 2.623], [10.09, 9.835, 7.374], [10.542, 2.136, 1.718], [10.357, 13.678, 0.02], [3.034, 1.145, 15.12], [11.094, 6.262, 12.005], [13.561, 12.214, 2.921], [5.089, 2.767, 7.605], [13.287, 8.973, 7.261], [5.051, 7.074, 7.657], [3.337, 4.893, 7.354], [6.36, 5.645, 10.046], [4.516, 0.365, 1.927], [2.422, 13.256, 6.092], [12.471, 2.735, 5.479], [9.822, 2.085, 6.052], [4.507, 10.301, 10.493], [0.17, 4.875, 14.209], [6.767, 15.236, 14.044], [2.611, 9.196, 7.323], [1.939, 13.035, 2.136], [0.466, 6.188, 6.121], [9.148, 11.642, 5.344], [6.166, 7.909, 13.329], [6.321, 13.891, 11.611], [12.022, 0.823, 9.696], [9.855, 7.657, 5.081], [11.643, 14.271, 3.788], [11.683, 12.717, 12.368], [8.058, 2.797, 0.741], [15.195, 3.644, 9.08], [2.567, 13.794, 12.51], [0.19, 3.931, 2.208], [1.432, 7.404, 10.517], [13.202, 12.01, 10.083], [2.977, 6.45, 3.224], [15.312, 10.527, 11.349], [8.6, 9.535, 11.008], [13.869, 7.886, 3.162], [7.438, 9.527, 8.451], [7.611, 13.636, 2.829], [3.87, 14.262, 8.219], [8.312, 7.999, 15.16], [5.211, 2.17, 13.599], [3.864, 11.925, 14.101], [13.847, 13.494, 14.112], [1.572, 1.416, 9.125], [12.083, 8.711, 12.604], [0.372, 3.648, 5.047], [15.169, 1.828, 12.773], [3.712, 2.349, 3.837], [6.16, 15.016, 5.215], [4.796, 10.063, 1.375], [2.994, 5.102, 10.741], [12.211, 5.038, 8.383], [8.446, 5.618, 8.21], [7.641, 0.978, 9.036], [6.056, 12.31, 8.334], [0.631, 11.28, 6.895], [8.006, 12.279, 0.181]]}}, "notes_on_the_results": {"why_null": "Values of youngs_modulus_gpa, bulk_modulus_gpa and shear_modulus_gpa that aren't known to be sound are left out."}, "run_times": ["melt and quench on a learned NEP in LAMMPS, and an anneal on PET-MAD-S 1.6, of which only 4 hot melts are used here, 6 runs (100 atoms): 872 to 1,416 s each on 4 vCPUs (AMD EPYC).", "r²SCAN+rVV10 dynamics in the DFT code, for one of a quench's four stages, 16 runs (100 atoms): 185 to 253 s each on one H100.", "r²SCAN+rVV10 relaxation, 4 runs (100 atoms): 137 to 429 s each on 8 vCPUs (Intel Xeon).", "r²SCAN optical spectrum and HSE06 levels in the DFT code, 4 runs (100 atoms): 160 to 204 s each on 16 vCPUs (AMD EPYC).", "r²SCAN+rVV10 elastic constants in the DFT code, with the ions' moves proposed by the learned potential PET-MAD-S 1.6, 4 runs (100 atoms): 243 to 513 s each on 16 vCPUs (AMD EPYC, Intel Xeon).", "r²SCAN response to a field in the DFT code, 4 runs (100 atoms): 28 to 39 s each on one H100.", "r²SCAN+rVV10 force constants in the DFT code, along moves proposed by the learned potential PET-MAD-S 1.6, 4 runs (100 atoms): 146 to 223 s each on 16 vCPUs (AMD EPYC)."]}